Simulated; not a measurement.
{"formula": "Hf3B4", "space_group": "Immm", "property": "shifts of the vibrations at Γ with pressure", "method": {"name": "harmonic modes at Γ, from force constants by perturbation theory in r²SCAN, in cells with 2% less and more volume, with the shape and atoms relaxed", "program": "The DFT code, with our own scripts for the modes and their slopes", "known_error": "In our only test on a metal, Sb, the slope was nearly twice the measured one, while in 14 insulators without moments, half of 62 measured slopes, all under 10 cm⁻¹ per GPa, were met within 0.4."}, "notes": ["A Grüneisen parameter is −d ln ν/d ln V, and a slope is that times the frequency over the bulk modulus, both at zero pressure and 0 K.", "In our tests, two codes' Grüneisen parameters differed by up to 0.15 for lines above 170 cm⁻¹, and mostly by up to 0.4 for those from 90 to 150, and none under 90 was compared. For a line near 90 cm⁻¹ that pressure softens fast, they were −5.9 and −4.4.", "In our tests on 20 non-magnetic metals in r²SCAN, 1.5 times the k-points along each axis changed the highest line's Grüneisen parameter by 3% or less in 18, and by 10 and 14% in the other two.", "The k-points can move a metal's low modes far: in our tests a denser mesh raised one by half in one metal, and made a large imaginary one real in another.", "The values leave out spin–orbit coupling."], "caution": "Some of these results are doubtful; see the notes after them.", "values": {"highest_mode_slope_cm-1_per_GPa": 4.8, "highest_mode_gruneisen_parameter": 1.43, "least_gruneisen_parameter_of_modes_from_50_cm-1": 1.04, "modes": [{"frequency_cm-1": 149, "symmetry": "B2u", "allowed_in": "infrared", "gruneisen_parameter": 1.6, "slope_cm-1_per_GPa": 1.1, "kinetic_energy_and_motion": "Hf 99%"}, {"frequency_cm-1": 150, "symmetry": "B3u", "allowed_in": "infrared", "gruneisen_parameter": 1.2, "slope_cm-1_per_GPa": 0.8, "kinetic_energy_and_motion": "Hf 99%"}, {"frequency_cm-1": 152, "symmetry": "B2g", "allowed_in": "Raman", "gruneisen_parameter": 1.1, "slope_cm-1_per_GPa": 0.8, "kinetic_energy_and_motion": "Hf 98%"}, {"frequency_cm-1": 153, "symmetry": "B3g", "allowed_in": "Raman", "gruneisen_parameter": 1.5, "slope_cm-1_per_GPa": 1.0, "kinetic_energy_and_motion": "Hf 98%"}, {"frequency_cm-1": 171, "symmetry": "Ag", "allowed_in": "Raman", "gruneisen_parameter": 1.8, "slope_cm-1_per_GPa": 1.4, "kinetic_energy_and_motion": "Hf 100%"}, {"frequency_cm-1": 172, "symmetry": "B1u", "allowed_in": "infrared", "gruneisen_parameter": 1.5, "slope_cm-1_per_GPa": 1.2, "kinetic_energy_and_motion": "Hf 100%"}, {"frequency_cm-1": 412, "symmetry": "B1u", "allowed_in": "infrared", "gruneisen_parameter": 1.64, "slope_cm-1_per_GPa": 3.1, "kinetic_energy_and_motion": "B 93%"}, {"frequency_cm-1": 431, "symmetry": "B3u", "allowed_in": "infrared", "gruneisen_parameter": 1.35, "slope_cm-1_per_GPa": 2.6, "kinetic_energy_and_motion": "B 92%"}, {"frequency_cm-1": 476, "symmetry": "B2g", "allowed_in": "Raman", "gruneisen_parameter": 1.14, "slope_cm-1_per_GPa": 2.5, "kinetic_energy_and_motion": "B 98%"}, {"frequency_cm-1": 481, "symmetry": "B2u", "allowed_in": "infrared", "gruneisen_parameter": 1.6, "slope_cm-1_per_GPa": 3.5, "kinetic_energy_and_motion": "B 92%"}, {"frequency_cm-1": 494, "symmetry": "Ag", "allowed_in": "Raman", "gruneisen_parameter": 1.5, "slope_cm-1_per_GPa": 3.4, "kinetic_energy_and_motion": "B 100%"}, {"frequency_cm-1": 510, "symmetry": "B3g", "allowed_in": "Raman", "gruneisen_parameter": 1.5, "slope_cm-1_per_GPa": 3.5, "kinetic_energy_and_motion": "B 98%"}, {"frequency_cm-1": 537, "symmetry": "B2u", "allowed_in": "infrared", "gruneisen_parameter": 1.3, "slope_cm-1_per_GPa": 3.2, "kinetic_energy_and_motion": "B 100%"}, {"frequency_cm-1": 553, "symmetry": "B3g", "allowed_in": "Raman", "gruneisen_parameter": 1.28, "slope_cm-1_per_GPa": 3.2, "kinetic_energy_and_motion": "B 100%"}, {"frequency_cm-1": 669, "symmetry": "B3u", "allowed_in": "infrared", "gruneisen_parameter": 1.5, "slope_cm-1_per_GPa": 4.5, "kinetic_energy_and_motion": "B 100%; stretches B–B"}, {"frequency_cm-1": 669, "symmetry": "B1u", "allowed_in": "infrared", "gruneisen_parameter": 1.04, "slope_cm-1_per_GPa": 3.1, "kinetic_energy_and_motion": "B 100%; stretches B–B"}, {"frequency_cm-1": 712, "symmetry": "B2g", "allowed_in": "Raman", "gruneisen_parameter": 1.36, "slope_cm-1_per_GPa": 4.4, "kinetic_energy_and_motion": "B 100%; stretches B–B"}, {"frequency_cm-1": 735, "symmetry": "Ag", "allowed_in": "Raman", "gruneisen_parameter": 1.43, "slope_cm-1_per_GPa": 4.8, "kinetic_energy_and_motion": "B 100%; stretches B–B"}], "bulk_modulus_GPa": 221, "percent_change_of_axes_for_1_percent_of_volume": {"a": 0.29, "b": 0.34, "c": 0.37}}, "structure": {"cell": {"a": 3.18, "b": 3.493, "c": 14.617}, "sites": [["Hf", "2a", 0, 0, 0], ["Hf", "4j", 0.5, 0, 0.1834], ["B", "4i", 0, 0, 0.4373], ["B", "4j", 0.5, 0, 0.3721]], "relaxed_in": "r²SCAN", "starting_structure": "a calculated one, made by putting other elements into a structure from the Materials Project or the Crystallography Open Database and relaxing it with the learned potential PET-OMat"}, "ground_state": {"method": "r²SCAN", "program": "dft", "energy_above_hull_meV_per_atom": 9, "magnetic_order": "none"}, "notes_on_the_results": {"notes": ["If it's really a metal, free electrons largely hide the infrared lines.", "A separate calculation of its harmonic spectrum, by frozen waves, found no imaginary mode at its own wavevectors."]}, "run_times": {"this_property": ["r²SCAN relaxation in a fixed cell, 6 runs (7 atoms, 1,152 k-points): from 10 s (3 steps) to 16 s (4 steps) on 16 vCPUs, summing to 77 s.", "r²SCAN DFPT Γ-point phonons with their ground state, 3 runs (7 atoms, 1,152 k-points): 13 to 28 min each on 16 vCPUs, summing to 59 min.", "Together these used 16 vCPU-hours."]}}